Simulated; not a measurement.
{"formula": "Y3RuBi", "space_group": "P2_1/m", "property": "plasma frequency and Fermi velocity", "method": {"name": "r²SCAN+rVV10", "program": "The DFT code and BoltzTraP2 26.3.1", "known_error": "In our tests on 28 metals, its plasma frequencies missed the measured ones by 13% in the median and were mostly too high, most of all in the magnets Fe and FeSn, at 1.7 and 2.6 times the measured."}, "notes": ["BoltzTraP2 interpolated the bands from 1616 irreducible k-points. The sums over the Fermi surface are at 300 K, without spin–orbit coupling. The plasma frequency is Drude's, unscreened. All electrons are taken to have one mean free path λ, which isn't calculated. Correlations that make electrons heavier are left out.", "These are the figures of the magnetic order that is given, and can change much with that order."], "caution": "The crystal's structure or ground state is in some doubt; see the notes after the results.", "structure": {"cell": {"a": 8.122, "b": 4.3, "c": 8.433, "beta": 113.03}, "sites": [["Y", "2e", 0.0367, 0.25, 0.2382], ["Y", "2e", 0.3328, 0.25, 0.9229], ["Y", "2e", 0.6793, 0.25, 0.4081], ["Ru", "2e", 0.0767, 0.25, 0.6021], ["Bi", "2e", 0.671, 0.25, 0.7952]], "relaxed_in": "r²SCAN+rVV10", "starting_structure": "a calculated one from the Alexandria database"}, "values": {"plasma_frequency_eV": 1.8, "rms_fermi_velocity_1e5_m_per_s": 2.52, "resistivity_times_mean_free_path_1e-16_ohm_m2": 41.0, "lowest_plasma_frequency_eV": 1.7, "highest_plasma_frequency_eV": 1.86, "resistivity_times_mean_free_path_along_best_axis_1e-16_ohm_m2": 37.4, "resistivity_times_mean_free_path_along_worst_axis_1e-16_ohm_m2": 47.9, "spin_polarisation_of_current_percent": -7}, "ground_state": {"method": "r²SCAN+rVV10", "program": "dft", "energy_above_hull_meV_per_atom": 88, "magnetic_order": "ferromagnetic", "kind_of_order_is_decided_in_this_method": false}, "notes_on_the_results": {"notes": ["The plasma frequency is 1.86 eV along b, 1.82 at 11° from [10−1] and 1.70 at 13° from [101], with a root mean square of 1.80.", "The resistivity times λ is 37.4 × 10⁻¹⁶ Ω m² along b, 39.0 at 3° from [10−1] and 47.9 at 6° from [101], with a harmonic mean of 41.0.", "The mean plasma frequency is 1.22 eV for the majority spin and 1.32 eV for the minority spin, which add in squares. In these sums the two spins have 0.26 and 0.27 states per eV and atom, with root-mean-square velocities of 2.46 and 2.57 × 10⁵ m/s. With one relaxation time, the current's spin polarisation is 7%, in favour of the minority spin.", "The remaining notes are on the crystal's structure and ground state.", "The magnetic order is undecided, since a rougher run with opposed spins, which are slight within the atomic spheres, ended near or below parallel spins and wasn't followed up. DFT often gives a metal weak moments that the real one lacks, so this one's may not be real."]}, "run_times": {"this_property": ["r²SCAN+rVV10 single point with band energies, 9 runs (10 atoms, 336 k-points, spin-polarised): from 61 s (bands at 80 k-points) to 2.9 min (bands at 320 k-points) on 16 vCPUs (Intel Xeon), summing to 16 min.", "BoltzTraP2, band interpolation and Boltzmann transport, 4 runs (10 atoms): from 3 s (13 bands, 80 irreducible k-points) to 12 s (14 bands, 1,616 irreducible k-points) on 4 vCPUs (Intel Xeon), summing to 23 s.", "Together these used 4.2 vCPU-hours."]}}